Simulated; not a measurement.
{"formula": "Co2TiSe3", "space_group": "P2_1/m", "property": "orbital make-up of the electronic states", "method": {"name": "r²SCAN+rVV10, with Löwdin's projections of the states", "program": "our DFT code", "known_error": "In our tests on 61 crystals, our DFT code and VASP agreed within 0.05 eV on a centre and 1 point on a share nine times in ten, but another choice of orbitals often changes a share by 10 to 60% of itself, and typically moves a centre by 0.1 eV, or by 0.3 for an early metal's d and 0.7 for a metal's p."}, "notes": ["Our DFT code projects the states on free atoms' orbitals, made orthogonal by Löwdin's method, and our own script averages over energy, so counts and shares are approximate.", "A shell's centre is the mean energy of the middle 80% of its filled states, over all its element's atoms, and its marks are the means around their 10% and 90% points. Its count includes its share of the bonds, so a formally empty shell has one too.", "Energies are from the Fermi level, and states are counted down to −12 eV, or −17 for Ti 3d and Se 4p. A shell may have gaps between its marks, so its centre is a mean and needn't be a level. Weight in a distant band can pull a mark far out, and the centre too.", "Densities of states are of both spins, and are converged to about 5%, except beside narrow peaks and in dips. Those at the Fermi level are averaged over about 0.1 eV, so beside a steep edge they take in its tail.", "The rest of the states lies in shells that aren't named, such as most elements' outer s, or in no orbital, as between the atoms. Most metals' empty p shells aren't projected on, so their neighbours' counts and shares take in part of that weight.", "These states are calculated without spin–orbit coupling, which would split Se 4p.", "The remaining notes are on the crystal's structure and ground state.", "Without a U, r²SCAN+rVV10 can turn an insulating sulfide or selenide with moments into a metal, as r²SCAN did GaV₄S₈ in our tests, though most such metals had no gap in HSE06 either.", "r²SCAN+rVV10 can give a metal moments that are too large, or that the real one lacks, and can choose the wrong order.", "r²SCAN puts the magnetic metals Cr, Fe and Co too low in energy beside many of their compounds, so this crystal's energy above the hull may be too high."], "caution": "The crystal's structure or ground state is in some doubt; see the notes after the results.", "values": {"filled_shells": {"Co 3d": {"electrons_per_atom": 7.7, "centre_eV": -2.59, "lower_mark_eV": -4.7, "upper_mark_eV": -0.8}, "Ti 3d": {"electrons_per_atom": 2.9, "centre_eV": -2.65, "lower_mark_eV": -6.7, "upper_mark_eV": -0.8}, "Se 4p": {"electrons_per_atom": 4.5, "centre_eV": -3.71, "lower_mark_eV": -5.7, "upper_mark_eV": -1.3}}, "states_at_the_fermi_level_per_eV_per_atom": 0.31, "mean_states_per_eV_per_atom_in_ranges_from_the_fermi_level": {"−1.5 to 0 eV": 0.76, "−0.3 to 0 eV": 0.28, "0 to 0.3 eV": 0.37, "0 to 1.5 eV": 0.67}, "shares_at_the_fermi_level_percent": {"Co 3d": 63, "Se 4p": 19, "Ti 3d": 15, "the rest": 3}, "states_at_the_fermi_level_per_eV_per_atom_of_its_element": {"Co 3d": 0.58, "Ti 3d": 0.27, "Se 4p": 0.11}}, "structure": {"cell": {"a": 7.058, "b": 3.524, "c": 9.663, "beta": 103.14}, "sites": [["Co", "2e", 0.0349, 0.25, 0.4306], ["Co", "2e", 0.5896, 0.25, 0.0855], ["Ti", "2e", 0.2425, 0.25, 0.7102], ["Se", "2e", 0.5896, 0.25, 0.8363], ["Se", "2e", 0.7196, 0.25, 0.4892], ["Se", "2e", 0.9357, 0.25, 0.1748]], "relaxed_in": "r²SCAN+rVV10", "starting_structure": "a calculated one from the Alexandria database"}, "ground_state": {"method": "r²SCAN+rVV10", "program": "our DFT code", "energy_above_hull_meV_per_atom": 93, "magnetic_order": "antiferromagnetic", "kind_of_order_is_decided_in_this_method": false}, "notes_on_the_results": {"notes": ["Within 1.5 eV of the Fermi level the density of states, per eV and atom and averaged over about 0.1 eV, is highest (1.12) at the lower end of that range. Within 1.5 eV of the Fermi level it is lowest (0.25) at −0.25 eV.", "The remaining notes are on the crystal's structure and ground state.", "The magnetic order is undecided, since the lowest states are too close to rank with confidence."]}, "run_times": {"this_property": ["Our DFT code, r²SCAN+rVV10 single point with density of states (24 atoms, 120 k-points, 798-point k-mesh for the density of states, spin-polarised): 3.8 min on 16 vCPUs (AMD EPYC)."]}}